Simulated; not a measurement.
{"formula": "Zr6Pd7Al16", "space_group": "Fm-3m", "property": "Raman spectrum", "method": {"name": "harmonic modes at Γ, from force constants by perturbation theory in r²SCAN", "program": "The DFT code, with our own scripts for the modes and their symmetries", "known_error": "In our tests on 8 metals, half of 23 measured Raman lines were met within 2.1%, but three were 13 to 15% off."}, "notes": ["The lines' areas aren't calculated.", "The k-points can move a metal's low modes far: in our tests a denser mesh raised one by half in one metal, and made a large imaginary one real in another."], "caution": "Some of these results are doubtful; see the notes after them.", "values": {"lines_allowed_by_symmetry": 11, "strongest_line_cm-1": null, "strongest_line_percent_of_area": null, "strongest_line_efficiency_1e-9_per_cm_per_sr": null, "total_efficiency_1e-9_per_cm_per_sr": null, "lines": [{"frequency_cm-1": 77, "symmetry": "Eg", "kinetic_energy_and_motion": "Zr 99%"}, {"frequency_cm-1": 143, "symmetry": "T2g", "kinetic_energy_and_motion": "Zr 77%, Al 23%"}, {"frequency_cm-1": 156, "symmetry": "A1g", "kinetic_energy_and_motion": "Zr 98%"}, {"frequency_cm-1": 243, "symmetry": "T2g", "kinetic_energy_and_motion": "Al 96%"}, {"frequency_cm-1": 247, "symmetry": "Eg", "kinetic_energy_and_motion": "Al 99%"}, {"frequency_cm-1": 268, "symmetry": "T2g", "kinetic_energy_and_motion": "Al 97%"}, {"frequency_cm-1": 272, "symmetry": "T2g", "kinetic_energy_and_motion": "Al 85%"}, {"frequency_cm-1": 275, "symmetry": "A1g", "kinetic_energy_and_motion": "Al 98%"}, {"frequency_cm-1": 369, "symmetry": "A1g", "kinetic_energy_and_motion": "Al 100%"}, {"frequency_cm-1": 380, "symmetry": "Eg", "kinetic_energy_and_motion": "Al 100%"}, {"frequency_cm-1": 380, "symmetry": "T2g", "kinetic_energy_and_motion": "Al 99%"}], "optical_modes_by_where_symmetry_allows_them": {"Raman": "3A1g + 3Eg + 5T2g", "infrared": "9T1u", "neither Raman nor infrared": "3A2u + 3Eu + 3T1g + 5T2u"}}, "structure": {"cell": {"a": 12.369}, "sites": [["Zr", "24e", 0.3126, 0, 0], ["Pd", "4a", 0, 0, 0], ["Pd", "24d", 0, 0.25, 0.25], ["Al", "32f", 0.1203, 0.1203, 0.1203], ["Al", "32f", 0.3334, 0.3334, 0.3334]], "relaxed_in": "r²SCAN", "starting_structure": "a calculated one from the Materials Project"}, "ground_state": {"method": "r²SCAN", "program": "dft", "energy_above_hull_meV_per_atom": 0, "magnetic_order": "none"}, "notes_on_the_results": {"notes": ["In r²SCAN the crystal has no gap, so any laser would be in resonance.", "A separate calculation of its harmonic spectrum, by frozen waves, found no imaginary mode at its own wavevectors."]}, "run_times": {"this_property": ["r²SCAN DFPT Γ-point phonons with their ground state (29 atoms, 6×6×6 k-mesh): 38 min on 16 vCPUs (AMD EPYC)."]}}